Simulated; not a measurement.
{"formula": "BaSr2AsN", "space_group": "P4/mmm", "property": "electric field gradients and quadrupole couplings", "method": {"name": "r²SCAN+rVV10", "program": "dft", "known_error": "In our tests on 74 crystals, 83 quadrupole couplings of various elements lay typically 10% from the measured ones, and within 25% four times in five, though small ones can be far off."}, "notes": ["The gradients are for atoms at rest. Vzz is the tensor's principal value of largest size. A coupling is the size of eQVzz/h, for the isotope's tabulated quadrupole moment Q (Stone, IAEA, INDC(NDS)-0833, 2021)."], "caution": "Some of these results are doubtful; see the notes after them.", "structure": {"cell": {"a": 5.103, "c": 5.347}, "sites": [["Ba", "1a", 0, 0, 0], ["Sr", "2e", 0, 0.5, 0.5], ["As", "1c", 0.5, 0.5, 0], ["N", "1b", 0, 0, 0.5]], "relaxed_in": "r²SCAN+rVV10", "starting_structure": "a calculated one from the Alexandria database"}, "values": {"sites": {"Ba": {"Vzz_1e21_V_per_m2": -32.2, "asymmetry": 0.0, "isotope": "137Ba", "quadrupole_coupling_size_MHz": 184, "highest_NQR_line_MHz": 91.8}, "Sr": {"Vzz_1e21_V_per_m2": -23.5, "asymmetry": 0.0, "isotope": "87Sr", "quadrupole_coupling_size_MHz": 174, "highest_NQR_line_MHz": 28.9}, "As": {"Vzz_1e21_V_per_m2": 6.74, "asymmetry": 0.0, "Vzz_axis": "along c", "isotope": "75As", "quadrupole_coupling_size_MHz": 50.7, "highest_NQR_line_MHz": 25.3}, "N": {"Vzz_1e21_V_per_m2": -1.59, "asymmetry": 0.0, "isotope": "14N", "quadrupole_coupling_size_MHz": 0.786, "highest_NQR_line_MHz": 0.589}}}, "ground_state": {"method": "r²SCAN+rVV10", "program": "dft", "energy_above_hull_meV_per_atom": 70, "magnetic_order": "none"}, "notes_on_the_results": {"notes": ["By Löwdin's projections, As's p orbital along the axis of Vzz holds 1.30 electrons, and the two across it 1.35 each on average. These counts move charge from anions to cations, so they compare only between sites with like neighbours, and to about 0.03 electron. In our tests an imbalance of under 0.2 electron followed the gradient poorly.", "At Ba, Sr and N, a coarser mesh of k-points may change the gradient by up to a quarter, or by 0.04 × 10²¹ V/m² where it is small.", "The remaining notes are on the crystal's structure and ground state.", "The ground state's bands, in r²SCAN+rVV10, touch or overlap only slightly, and that functional can close a real gap."]}, "run_times": {"this_property": ["r²SCAN+rVV10 single point with electric field gradients (5 atoms, 2,816 k-points): 9 s on 16 vCPUs (AMD EPYC).", "r²SCAN+rVV10 single point with electric field gradients (5 atoms, 1,296 k-points): 14 s on 4 vCPUs (AMD EPYC).", "r²SCAN+rVV10 single point (5 atoms, 588 k-points): 13 s on 4 vCPUs (AMD EPYC).", "Together these used 4.2 vCPU-minutes."]}}